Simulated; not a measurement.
{"formula": "Fe2CoRh6", "space_group": "Fmmm", "property": "magnetocrystalline anisotropy and orbital moments", "method": {"name": "r²SCAN with spin–orbit coupling, in the projected form, by second variation, summed by tetrahedra", "program": "dft", "known_error": "On 20 ferromagnetic metals in our tests, given their measured structures and orders, it had the measured easy direction for 16 and the anisotropy constant within a factor of two for 10, but another order can reverse its sign. r²SCAN has no unique form for spins that can tilt. On 60 random magnets with small cells, in the DFT code but with smearing, older PAW data and coarser k-meshes, the spin–orbit part in its multicollinear form, which we trust less, differed from the projected form's by a median of 21%, and had the other sign for 6. In the projected form, second variation came within 10% of self-consistent runs for 56 of the 58 of those that had both."}, "notes": ["The anisotropy is for 0 K, and includes the dipolar energy. We haven't tested the orbital moments against measurements.", "An element's sites are numbered as they come in the structure.", "The remaining notes are on the crystal's structure and ground state.", "r²SCAN puts the magnetic metals Cr, Fe and Co too low in energy beside many of their compounds, so one that has been made can seem unstable, most of all where that element is among its competing phases.", "r²SCAN can give a metal moments that are too large, or that the real one lacks, and can choose the wrong order."], "structure": {"cell": {"a": 3.805, "b": 11.024, "c": 11.367}, "sites": [["Fe", "8i", 0, 0, 0.3405], ["Co", "4a", 0, 0, 0], ["Rh", "8h", 0, 0.3358, 0], ["Rh", "16m", 0, 0.1608, 0.1672]], "relaxed_in": "r²SCAN", "starting_structure": "a calculated one from the Alexandria database"}, "values": {"anisotropy_constant_MJ_per_m3": 0.28, "anisotropy_energy_meV_per_magnetic_atom": 0.071, "easy_axis": "b", "hard_axis": "c", "direction_is_clear_of_the_k_point_error": true, "orbital_moments_μB": {"spins along b": {"Fe": 0.058, "Co": 0.083, "Rh1": 0.021, "Rh2": 0.031}, "spins along a": {"Fe": 0.064, "Co": 0.097, "Rh1": 0.022, "Rh2": 0.032}}}, "ground_state": {"method": "r²SCAN", "program": "dft", "energy_above_hull_meV_per_atom": 73, "magnetic_order": "antiferromagnetic"}, "notes_on_the_results": {"notes": ["In the calculated order, spins are parallel out to 5.43 Å, and opposed in all of the Co–Fe pairs at 5.80 Å and in all of the Co–Co pairs at 5.83 Å. The real crystal's pattern can be another.", "Spin–orbit coupling is added to the collinear state by second variation. In r²SCAN the spin moments within atomic spheres are Fe ±3.24, Co ±2.12, Rh1 ±0.41, Rh2 ±0.48 μB. The magnetic atoms are taken to be those of Fe and Co.", "The easiest direction is b. Spins along a cost 0.071 meV per magnetic atom more, and along c, the hardest, 0.086. The barrier between the first two is K = 0.285 MJ/m³, to within about 0.066 from the k-points and how they are summed.", "In meV per magnetic atom, the energy along a less that along b is made of +0.255 from spin–orbit coupling in second variation with smearing, −0.019 from removing the smearing and −0.166 from the dipolar fields between the atoms (without a sample's shape). Half the change in each element's spin–orbit energy is Fe −0.183, Co −0.115, Rh +0.522. That splits what two elements cause together equally between them, and would add up to the first part if second order were exact.", "Orbital moments are means over a site's atoms, projected on orthogonalised (Löwdin) atomic orbitals, in second variation, and positive where parallel to the atom's spin.", "The dipolar part is summed over the spin density of the run without spin–orbit coupling. It leaves out each atom's field on itself, taking an atom to be all the points that lie nearest to it.", "In its projected form, r²SCAN sees the spin density only along the direction that is being tested, so a tilt of the spins away from that direction has no exchange field.", "The finest k-mesh has 5,184 points. The directions' energies are summed on it by tetrahedra, which have no smearing but converge more slowly with the k-mesh. The density, the spin and orbital moments and the elements' shares have a Gaussian smearing of 0.1 eV. The PAW data and the cutoff, of 561 eV, are the defaults of the DFT code."]}, "run_times": {"this_property": ["r²SCAN single point (18 atoms, 192 k-points, spin-polarised): 3.2 min on 8 vCPUs (Intel Xeon).", "NumPy and SciPy, dipolar sum over the spin density: 17 s on 8 vCPUs (Intel Xeon).", "r²SCAN single point with force-theorem magnetic anisotropy, continued from the converged state, 3 runs (18 atoms, 192 k-points, spin-polarised): from 4.6 min to 40 min (5,184-point k-mesh for the non-self-consistent bands) on 8 vCPUs (Intel Xeon), summing to 71 min.", "Together these used 9.9 vCPU-hours."]}}